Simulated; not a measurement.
{"formula": "ScIr3Si7", "space_group": "R-3c", "property": "surface energy and work function", "of": {"face": "(0 0 0 1)", "termination": "half a plane of Sc, with 3 Si at 0.58 Å beneath it as cut"}, "method": {"name": "r²SCAN on a slab", "program": "dft", "known_error": "In our r²SCAN tests, work functions were 0.2 eV too low on average and up to 0.7 (37 faces of 16 crystals), and five elements' mean surface energies within 21% of measurement; compounds' are untested."}, "notes": ["The surface stress is rough: in our test on one face of a metal, it went from 0.8 to 1.9 N/m with the mesh and the thickness.", "The cut leaves half of one plane on each side, and a face that ends in a whole plane can have very different values.", "The slab is bare and stoichiometric. A learned potential (PET-OMat) chose its cut and starting positions, from which r²SCAN relaxed it. A reconstruction may have been missed, and no other thickness was tried.", "The values leave out spin–orbit coupling."], "values": {"surface_energy_J_per_m2": 1.78, "work_function_eV": 4.46, "tensile_surface_stress_averaged_over_directions_N_per_m": 0.5, "outer_atoms_move_out_from_slab_middle_A": {"Sc": -0.42}}, "structure": {"cell": {"a": 7.522, "c": 19.907}, "sites": [["Sc", "6b", 0, 0, 0], ["Ir", "18e", 0.3238, 0, 0.25], ["Si", "6a", 0, 0, 0.25], ["Si", "36f", 0.0119, 0.2011, 0.1376]], "relaxed_in": "r²SCAN", "starting_structure": "a measured one from the Crystallography Open Database", "slab": {"atoms": 88, "thickness_A": 13.3, "surface_cell": {"a": 7.52, "b": 13.03, "gamma": 90.0}}}, "ground_state": {"method": "r²SCAN", "program": "dft", "energy_above_hull_meV_per_atom": 0, "magnetic_order": "none"}, "notes_on_the_results": {"notes": ["The cut breaks 12.2 Ir–Si (2.44 Å), 12.2 Sc–Si (3.11 to 3.16 Å) and 6.1 Sc–Ir (3.04 Å) bonds per nm², for the two new faces together.", "Another cut of this face gives 1.82 J/m², as the mean of its two sides."]}, "run_times": {"this_property": ["The learned potential PET-OMat, first guess at the structure, which DFT may not use (22 atoms): 9 s on 4 vCPUs (AMD EPYC).", "The learned potential PET-OMat, screening and relaxations of candidate slabs, 3 runs (at most 112 atoms): from 2.1 min (1 face) to 7.0 min (14 faces) on 16 vCPUs, summing to 11 min.", "r²SCAN relaxation in a fixed cell, 6 runs (cell with vacuum): from 33 s (44 atoms, 25 k-points, 5 steps) to 6.4 min (88 atoms, 15 k-points, 12 steps) on 16 vCPUs, summing to 19 min.", "r²SCAN single point, 11 runs: from 35 s (44 atoms, 64 k-points, cell with vacuum) to 4.2 min (88 atoms, 35 k-points, cell with vacuum) on 16 vCPUs (AMD EPYC), summing to 24 min.", "Together these used 14 vCPU-hours.", "These runs were for 6 cuts of its faces together."]}}